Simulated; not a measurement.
{"formula": "SiOF2", "space_group": "Pnna", "property": "refractive index and optical absorption", "method": {"name": "r²SCAN+rVV10 by independent particles, moved to HSE06's gap, without excitons, local fields, phonons or spin–orbit coupling", "program": "dft", "known_error": "In our tests on 54 crystals with direct gaps over 1.2 eV, it missed the refractive index measured below the gap by 3% on average, while Abbe numbers were about a quarter too high, and absorption near the edge was often only half the measured."}, "notes": ["Local fields would lower the index and the absorption most for light polarised perpendicular to its chains.", "The onsets share the error of HSE06's gap. In our tests on 19 crystals other than halides to which it gave over 6 eV, HSE06 missed the measured gap, mostly an edge of absorption, by 0.65 eV on average, and was usually too narrow.", "The remaining notes are on the crystal's structure and ground state.", "The gap of a halide in r²SCAN+rVV10 is typically 25 to 35% too narrow, by our tests."], "values": {"refractive_index_at_long_wavelengths": 1.34, "electronic_permittivity": 1.8, "refractive_index_at_589_nm": 1.35, "refractive_index_at_589_nm_by_polarisation": {"along a": 1.34, "along b": 1.35, "along c": 1.34}, "birefringence_at_long_wavelengths": 0.01, "birefringence_at_589_nm": 0.01, "abbe_number": 110, "onset_of_direct_absorption_at_1_per_μm_eV": 9.23, "onset_above_band_gap_eV": 0.82, "onset_of_direct_absorption_at_10_per_μm_eV": 10.39, "direct_absorption_at_589_nm_per_μm": 0, "efficiency_of_an_ideal_solar_cell_0.5_μm_thick_by_direct_absorption_percent": 0.0}, "structure": {"cell": {"a": 4.6, "b": 4.613, "c": 12.118}, "sites": [["Si", "4c", 0.25, 0, 0.1745], ["O", "4d", 0.1063, 0.25, 0.25], ["F", "8e", 0.0107, 0.6431, 0.3994]], "relaxed_in": "r²SCAN+rVV10", "starting_structure": "a calculated one from the Alexandria database"}, "ground_state": {"method": "r²SCAN+rVV10", "program": "dft", "energy_above_hull_meV_per_atom": 63, "magnetic_order": "none"}, "notes_on_the_results": {"notes": ["Every transition is moved up by 1.23 eV, which makes the least direct gap 8.41 eV, as in HSE06. That is also its band gap.", "The transition across r²SCAN+rVV10's least direct gap, at Γ, is weak: its Kane energy 2|p|²/m is 0.24 eV, as a mean over polarisations (0.00 along a, 0.71 along b and 0.00 along c). That is summed over the 2 transitions within about 0.03 eV of the lowest. The first transition at that point whose mean Kane energy is 1 eV or more lies 1.54 eV higher.", "Direct absorption that is under 1 per μm, but can still matter in a thick piece, begins at the least direct gap of 8.41 eV.", "Some polarisation reaches 1 per μm at 8.56 eV, and at 9.92 eV all of them do, a spread of 1.36 eV. By axis, it is first reached at 9.28 eV along a, 8.56 eV along b and 9.92 eV along c.", "Up to 15 eV, the mean ε₂, smoothed, has peaks of 1.6 at 13.1 eV and 1.8 at 14.1 eV.", "The remaining notes are on the crystal's structure and ground state.", "The crystal lies 63 meV per atom above another structure of this formula, one from our own calculations in space group P2_12_12_1."]}, "run_times": {"this_property": ["HSE06 single point with band energies (16 atoms, 18 k-points, bands at 6 k-points): 13 s on 16 vCPUs (AMD EPYC).", "r²SCAN+rVV10 single point with independent-particle optics, 2 runs (16 atoms, 72 k-points): 17 s (1 k-point for the optics, 39 empty bands) and 4.0 min (61 empty bands) on 4 vCPUs (AMD EPYC).", "Together these used 20 vCPU-minutes."]}}